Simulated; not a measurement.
{"formula": "LaZnSi", "space_group": "Pmmm", "property": "optical response and colour of a metal", "method": {"name": "r²SCAN", "program": "dft", "known_error": "In our tests on 21 metals, its reflectance near 633 nm missed the measured one by 4 percentage points in the median, but by 19 to 28 in copper, TiN and AuAl₂, and in an earlier test by 38 in VN."}, "notes": ["The spectrum is that of independent particles, without local fields or spin–orbit coupling. The free electrons' damping isn't calculated, but taken as 0.1 eV. The transitions between bands are smeared by 0.1 eV, and their lifetimes, which would smooth peaks and dips, are left out.", "A reflectance is a flat surface's at normal incidence, and the colour is that of its mirror reflection in daylight. They and ε are means over polarisations. The film is free-standing and has that mean ε, and the sunlight is AM1.5G. The sphere is far smaller than the wavelength, and a value for a range is a mean over photon energy.", "These are the figures of the magnetic order that is given, and can change much with that order. The plasma energy and colour can be far off if the moments are false. r²SCAN misplaces the f levels of La, so the transitions from or to them are unreliable.", "The lowest plasmon is taken as the first energy at which ε₁ rises through zero with an ε₂ under 2, or under 5 if that zero is sharp. The strongest peak of energy loss can lie far higher. Over 8 eV ε₁ often grazes zero, so the plasmon can be many eV wide, and another zero could have counted. Its energy hasn't been tested against measurement."], "caution": "The crystal's structure or ground state is in some doubt; see the notes after the results.", "values": {"unscreened_plasma_energy_of_free_electrons_eV": 3.13, "least_unscreened_plasma_energy_over_polarisations_eV": 2.86, "polarisation_of_plasmon_and_onset": "along a", "lowest_plasmon_eV": 13.37, "interband_onset_eV": null, "reflectance_percent": {"450 nm": 46, "550 nm": 46, "633 nm": 45, "650 nm": 45}, "permittivity_at_633_nm": {"ε1": 5.3, "ε2": 15}, "interband_ε2": {"0.5 eV": 35, "0.75 eV": 15, "1 eV": 14, "1.25 eV": 18, "1.5 eV": 24, "2 eV": 16, "3 eV": 14, "5 eV": 8.1}, "colour_CIELAB": {"L*": 73, "a*": 0, "b*": 0, "C*": 0}, "sunlight_absorbed_by_an_opaque_piece_percent": 51, "daylight_through_a_10_nm_film_percent": 28, "width_of_hyperbolic_range_eV": 0.0, "absorption_of_a_small_sphere_in_water_um2_per_um3": {"400 to 700 nm": 14, "700 to 1350 nm": 5.5}, "mean_interband_ε2_from_800_to_2500_nm": 19}, "structure": {"cell": {"a": 4.206, "b": 4.415, "c": 7.256}, "sites": [["La", "1a", 0, 0, 0], ["La", "1d", 0.5, 0, 0.5], ["Zn", "2r", 0, 0.5, 0.3301], ["Si", "2t", 0.5, 0.5, 0.164]], "relaxed_in": "r²SCAN", "starting_structure": "a calculated one from the Alexandria database"}, "ground_state": {"method": "r²SCAN", "program": "dft", "energy_above_hull_meV_per_atom": 22, "magnetic_order": "ferromagnetic", "kind_of_order_is_decided_in_this_method": false}, "notes_on_the_results": {"notes": ["The free electrons' plasma energy is 3.13 eV (3.3 along a, 2.9 along b and 3.2 along c). The plasmon is given for light polarised along a, where the crystal conducts best. That polarisation's ε₁ first rises through zero at 0.78 eV, but with an ε₂ of 17 that is too damped to count as a plasmon. The lowest zero that is sharp, or has little loss, is the plasmon at 13.37 eV.", "Up to 8 eV, the mean ε₂ of the transitions between bands has a local peak of 24 at 1.5 eV. For light polarised along a, the ε₂ of the transitions between bands is already over 1 at 0.3 eV, the lowest energy that is looked at, so no onset is given. A clear window, in which it stays under 1 just above the plasmon, is looked for only where the plasmon lies under 5 eV.", "At 633 nm, depending on the polarisation, it reflects 47% along a, 44% along b and 44% along c, a contrast of 3 points.", "The absorption of a small sphere of it in water has no strong, clear peak between 0.5 and 5 eV, but rises to 62 μm² per μm³ by 5 eV. The sphere's plasmon needs ε₁ near −3.5 and a small ε₂.", "From 2.95 eV to 4.58 eV, ε₁ is negative for one polarisation and positive for another, and that is the widest of several such stretches. But to count as hyperbolic it has to be larger in size than ε₂ in both, and no such range is 0.05 eV wide. Within that stretch it comes nearest at 3.58 eV, where ε is 0.85 + 11i along a, 3.7 + 9.1i along b and −3.9 + 9.5i along c.", "The remaining notes are on the crystal's structure and ground state.", "The crystal lies 22 meV per atom above another structure of this formula, one built by analogy with a form of LaZnSn, in space group P6_3/mmc.", "DFT often gives a metal weak moments that the real one lacks, so this one's may not be real."]}, "run_times": {"this_property": ["r²SCAN single point with independent-particle optics (6 atoms, 640 k-points, 320-point k-mesh for the optics, 91 bands, k·p interpolation between the k-points, spin-polarised): 3.4 min on 4 vCPUs (Intel Xeon)."]}}